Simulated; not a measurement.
{"formula": "RbCu2AuS2", "space_group": "C2/m", "property": "electric field gradients and quadrupole couplings", "method": {"name": "r²SCAN+rVV10", "program": "dft", "known_error": "These runs use's own PAW data, which differ from the ground state's."}, "notes": ["The gradients are for atoms at rest. Vzz is the tensor's principal value of largest size. A coupling is the size of eQVzz/h, for the isotope's tabulated quadrupole moment Q (Stone, IAEA, INDC(NDS)-0833, 2021).", "Spin–orbit coupling is left out, which can move the gradients at and beside Au. In our tests it moved some heavy elements' by next to nothing, and Bi's in Bi₂Se₃ by over half.", "The remaining notes are on the crystal's structure and ground state.", "r²SCAN+rVV10 puts Cu's and Ag's filled d levels too high, so such a compound's gap is typically 0.6 to 1.1 eV too narrow, and can close."], "values": {"sites": {"Rb": {"Vzz_1e21_V_per_m2": 2.43, "asymmetry": 0.17, "isotope": "87Rb", "quadrupole_coupling_size_MHz": 7.86, "highest_NQR_line_MHz": 3.95}, "Cu": {"Vzz_1e21_V_per_m2": -7.81, "asymmetry": 0.18, "isotope": "63Cu", "quadrupole_coupling_size_MHz": 41.5, "highest_NQR_line_MHz": 20.9}, "Au": {"Vzz_1e21_V_per_m2": -44.2, "asymmetry": 0.07, "Vzz_axis": "towards a neighbouring S", "isotope": "197Au", "quadrupole_coupling_size_MHz": 585, "highest_NQR_line_MHz": 293}, "S": {"Vzz_1e21_V_per_m2": 6.31, "asymmetry": 0.32, "isotope": "33S", "quadrupole_coupling_size_MHz": 10.6, "highest_NQR_line_MHz": 5.38}}}, "structure": {"cell": {"a": 9.725, "b": 5.238, "c": 5.763, "beta": 90.92}, "sites": [["Rb", "2a", 0, 0, 0], ["Cu", "4f", 0.25, 0.25, 0.5], ["Au", "2d", 0, 0.5, 0.5], ["S", "4i", 0.3228, 0, 0.7738]], "relaxed_in": "r²SCAN+rVV10", "starting_structure": "a guess, made by putting other elements into another crystal's structure, and relaxing or resizing it with learned potentials"}, "ground_state": {"method": "r²SCAN+rVV10", "program": "dft", "energy_above_hull_meV_per_atom": 39, "magnetic_order": "none"}, "notes_on_the_results": {"notes": ["By Löwdin's projections in the DFT code, Au's d orbitals hold 9.71 electrons, and dxy + dx²−y² − (dxz + dyz)/2 − dz² is +0.22, with z along the axis of Vzz. These counts move charge from anions to cations, so they compare only between sites with like neighbours, and to about 0.03 electron. A positive imbalance makes Vzz more positive, but uneven p orbitals, which aren't counted, often outweigh it.", "The gradient at Au is less sure than the known error says. Those of linear gold(I) were 11 to 38% too small, and those of square-planar gold(III) up to 1.9 mm/s off, most of all where the measured one is near zero."]}, "run_times": {"this_property": ["r²SCAN+rVV10 single point with electric field gradients (6 atoms, 288 k-points): 23 s on 4 vCPUs (Intel Xeon).", "r²SCAN+rVV10 single point (6 atoms, 288 k-points): 55 s on 4 vCPUs (Intel Xeon).", "Together these used 5.2 vCPU-minutes."]}}